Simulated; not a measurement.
{"formula": "Sr3Fe2O4Cl2", "space_group": "I4/mmm", "property": "effective masses", "method": {"name": "r²SCAN+U without spin–orbit coupling or phonons, as the bare bands' conductivity masses, averaged over each edge's carriers at 300 K", "program": "The DFT code and BoltzTraP2 26.3.1"}, "notes": ["A carrier's mass is the harmonic mean over directions.", "The distance to the next band is the least at one k-point, among the states within 0.1 eV of the edge.", "The moments are held in their order, which a real crystal may have lost at 300 K. Another order, even of nearly the same energy, can halve or double a heavy mass.", "Values are capped at 50 mₑ. A heavier mass is only rough, and the interpolation's noise can make it far too light.", "These masses can depend strongly on the U, and with the same U two codes differed by a quarter in one of our tests. Real carriers in such a crystal may hop as small polarons, which are left out.", "The remaining notes are on the crystal's structure and ground state.", "In our tests on oxides, the gap in r²SCAN with a U missed measured ones by 0.5 eV on average, and was about as often too wide as too narrow.", "r²SCAN+U can choose the wrong magnetic order, or give one to a crystal that really has none."], "caution": "Some of these results are doubtful; see the notes after them.", "values": {"electron_mass_mₑ": 3.1, "electron_masses_by_direction_mₑ": {"in the ab plane": 2.2, "along c": 28}, "electron_density_of_states_mass_mₑ": 4.9, "effective_density_of_conduction_states_at_300_K_per_cm3": 2.7e+20, "distance_to_the_next_conduction_band_of_its_spin_eV": 0.02, "hole_mass_mₑ": 1.5, "hole_masses_by_direction_mₑ": {"in the ab plane": 1.0, "along c": "over 50"}, "hole_density_of_states_mass_mₑ": 5.3, "effective_density_of_valence_states_at_300_K_per_cm3": 3.1e+20, "distance_to_the_next_valence_band_of_its_spin_eV": 0.0}, "structure": {"cell": {"a": 4.023, "c": 22.652}, "sites": [["Sr", "2a", 0, 0, 0], ["Sr", "4e", 0, 0, 0.1516], ["Fe", "4e", 0, 0, 0.4265], ["O", "8g", 0, 0.5, 0.0774], ["Cl", "4e", 0, 0, 0.2955]], "relaxed_in": "r²SCAN+U (U = 2.5 eV on Fe)", "starting_structure": "a calculated one from the Materials Project"}, "ground_state": {"method": "r²SCAN+U", "program": "dft", "energy_above_hull_meV_per_atom": 41, "magnetic_order": "antiferromagnetic"}, "notes_on_the_results": {"notes": ["Holes: 1.00 mₑ in the ab plane and over 190 along c, with a harmonic mean of 1.49. Their density-of-states mass, with all bands and valleys, is 5.33 mₑ. Two bands of one spin meet at the edge.", "The magnetic cell is twice as large as the crystal's primitive cell. That folds the bands, so the next band can be the same one, brought from another wavevector.", "The remaining notes are on the crystal's structure and ground state.", "The lowest calculated mixture of competing phases rests on the fitted energy of Fe, with which that metal's compounds are usually off by 0.1 eV for each of its atoms, and seldom by over 0.3. Alloys and other metal-rich compounds of Fe are left out in r²SCAN+U, and one of them might lower the mixture."], "on_the_method": {"known_error": "We have no test on magnets or on bands as narrow as its electrons', whose masses depend strongly on the functional and the U, and whose real carriers often hop as small polarons."}}, "run_times": {"this_property": ["r²SCAN+U single point with band energies, 6 runs (22 atoms, 100 k-points, spin-polarised): from 22 s (bands at 1 k-point) to 93 s (bands at 229 k-points) on 16 vCPUs (AMD EPYC), summing to 5.9 min.", "BoltzTraP2, band interpolation and Boltzmann transport (22 atoms, 16 bands, 465 irreducible k-points): 7 s on 4 vCPUs (Intel Xeon).", "Together these used 95 vCPU-minutes."]}}